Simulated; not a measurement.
{"formula": "Ag2In2SeS3", "space_group": "C2", "property": "point defect", "of": {"defect": "Ni on In's site"}, "method": {"name": "r²SCAN+rVV10 supercell at one k-point, searched from several starting structures in PBEsol, corrected for its size, and set against HSE06's band edges", "program": "VASP 6.6.1, with our DFT code for the band edges and the permittivity, and pydefect 0.10.1 for the correction", "known_error": "Twenty-nine levels of Ti to Cu, nearly all in tetrahedral semiconductors, were 0.2 eV from measured ones on average, but both in gaps of over 3.5 eV were 0.8 too high; formation energies were 0.5 eV off for Schottky and Frenkel pairs, nearly all in halides, and a like calculation of neutral oxygen vacancies was 0.8 eV off."}, "notes": ["Charges from +3 to −3 were calculated, in a supercell of 48 atoms whose images lie 10.9 Å apart. There, at one mean-value k-point, away from Γ, VASP relaxed 33 defect structures with PBEsol, and then, with r²SCAN+rVV10, the best at each charge that the defect held. A relaxation stops, often at its first step in the second functional, once it is predicted to gain under 4 meV more in the first or 8 meV in the second, and that gain is counted. One that runs out of steps may have up to 50 meV left. The size correction (after Kumagai and Oba) uses a static permittivity of 9.8 to 10.5 by axis.", "Where Ni has a partly filled d or f shell, its levels are less sure, since r²SCAN misplaces such a shell.", "The remaining notes are on the crystal's structure and ground state.", "r²SCAN+rVV10 puts Cu's and Ag's filled d levels too high, so such a compound's gap is typically 0.6 to 1.1 eV too narrow, and can close."], "caution": "Some of these results are doubtful; see the notes after them.", "structure": {"cell": {"a": 12.827, "b": 5.879, "c": 5.974, "beta": 117.4}, "sites": [["Ag", "4c", 0.1346, 0, 0.8647], ["In", "4c", 0.1251, 0.4866, 0.377], ["Se", "2a", 0, 0.7459, 0], ["S", "2b", 0, 0.2502, 0.5], ["S", "4c", 0.2479, 0.2338, 0.2631]], "relaxed_in": "r²SCAN+rVV10", "starting_structure": "a calculated one from the Open Quantum Materials Database"}, "values": {"host_band_gap_eV": 1.34, "stable_charges": [0, -1], "transition_levels": [{"charges": "0/-1", "above_valence_band_eV": 0.82, "below_conduction_band_eV": 0.53}], "formation_energy_with_fermi_level_at_valence_band_top_eV": {"+2": 1.74, "+1": 1.17, "0": 0.96, "-1": 1.78, "-2": 3.86}, "formation_energy_with_fermi_level_in_mid_gap_eV": 0.96, "growth_for_these_energies": {"favours_the_defect": "most", "chemical_potentials_from_elements_at_0_K_eV": {"Ni": -0.78, "In": -1.55}, "in_equilibrium_with": ["the phases into which the crystal would decompose, in its place", "solid Ag₂Se from the Materials Project", "solid AgIn₅S₈ from the Materials Project", "solid AgInSe₂ from the Materials Project", "solid Ni₃S₄ from the Materials Project", "solid NiS₂ from the Materials Project"]}, "unpaired_electrons": {"0": 3, "-1": 2}, "capture_of_a_carrier": {"charge_before": -1, "captures": "hole", "zero_phonon_line_eV": 0.82, "relaxation_energy_eV": 0.16, "mean_phonon_energy_meV": 21, "huang_rhys_factor": 7.4, "classical_barrier_to_nonradiative_capture_eV": 0.68, "emission_peak_if_radiative_eV": 0.66, "emission_width_at_300_K_eV": 0.22}}, "ground_state": {"method": "r²SCAN+rVV10", "program": "our DFT code", "energy_above_hull_meV_per_atom": 7, "magnetic_order": "none"}, "notes_on_the_results": {"notes": ["Aligned by the mean electrostatic potential, HSE06's valence-band top lies 0.43 eV below r²SCAN+rVV10's, and its conduction-band bottom 0.23 eV above r²SCAN+rVV10's, whose gap is 0.68 eV with the supercell's settings. Unless it is said below, a deep level stays put while those edges move, so its depth changes by that edge's shift.", "No positive state was found to be stable in the gap (though the crossing (+1/0) lies only 0.20 eV inside the valence band).", "At a charge of −1, with two unpaired electrons and 76% of the atoms' spin on one Ni, it has 3 S at 2.25 Å and 1 Se at 2.38 Å, where In had 3 S at 2.48 Å and 1 Se at 2.58 Å. At a charge of 0, with three unpaired electrons and 55% of the atoms' spin on one Ni, it has 3 S at 2.22 Å and 1 Se at 2.37 Å, where In had 3 S at 2.48 Å and 1 Se at 2.58 Å.", "These energies put the crystal 7 meV per atom above its competing phases of other formulas, which is within the functional's error, so it is taken as level with them, which narrows the chemical potentials' range or fixes them.", "At a charge of −1 the defect can capture a hole from the valence-band top, which frees 0.82 eV. The atoms then move, by 2.8 amu^½ Å in mass-weighted distance, and give 0.16 eV to phonons, so the emission peaks at 0.66 eV. Of that relaxation, 0.07 eV is the correction for the cell's size, mostly for the ions' polarisation beyond it. The motion and its forces are only those within the cell. By the forces that set off that motion, the phonons' mean energy is 21 meV, and so the Huang–Rhys factor is 7.4. That makes the band 0.14 eV wide at half its height in the cold, and 0.22 eV at 300 K. The two states' parabolas cross 0.68 eV up, which is the classical barrier to capture without light. Any error in HSE06's gap passes into these energies. Stiff modes rule the phonons' mean energy, so the Huang–Rhys factor is a lower bound. This isn't the light of a transition within Ni's own d or f shells, which wasn't calculated. In our tests in GaN, this method's emission peaks were 0.15 to 0.9 eV too low.", "With the Fermi level at the valence-band top, the formation energy is 2.59 eV at a charge of +3 and 6.81 eV at −3. By these runs those charges are never stable, and in a larger cell the defect may not keep them.", "At a charge of +2, where it isn't stable, the last carriers may be the band's own, which only so small a cell holds near the defect. Only the nearest neighbours are listed, so longer bonds may be left out."]}, "run_times": {"this_property": ["Our DFT code, r²SCAN single point, 2 runs (8 atoms): 11 s (48 k-points) and 28 s (200 k-points) on 4 vCPUs (AMD EPYC).", "Our DFT code, r²SCAN single point with band energies (8 atoms, 128 k-points, bands at 194 k-points): 14 s on 16 vCPUs (AMD EPYC).", "Our DFT code, r²SCAN single point with band energies, 2 runs (8 atoms): 16 s (128 k-points, bands at 5 k-points) and 19 s (5×5×5 k-mesh, bands at 4 k-points) on 4 vCPUs (AMD EPYC).", "Our DFT code, HSE06 single point with band energies (8 atoms, 75 k-points, bands at 1 k-point): 1.7 min on 16 vCPUs (AMD EPYC).", "Our DFT code, r²SCAN DFPT Γ-point phonons, permittivity and Born charges with their ground state (8 atoms, 200 k-points, further k-points of its own for the field's response): 1.9 min on 16 vCPUs (AMD EPYC).", "pydefect, finite-size charge corrections, 39 runs: 2 to 4 s each on 4 vCPUs (AMD EPYC), summing to 2.0 min.", "Its runs, timed or not, include those on the perfect crystal, and any on an element, but not those behind its hull of competing phases."]}}